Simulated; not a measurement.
{"formula": "Ba3Ga10GeO20", "space_group": "C2/m", "property": "electric field gradients and quadrupole couplings", "method": {"name": "r²SCAN", "program": "dft", "known_error": "In our tests on 74 crystals, 83 quadrupole couplings of various elements lay typically 10% from the measured ones, and within 25% four times in five, though small ones can be far off."}, "notes": ["The gradients are for atoms at rest. Vzz is the tensor's principal value of largest size. A coupling is the size of eQVzz/h, for the isotope's tabulated quadrupole moment Q (Stone, IAEA, INDC(NDS)-0833, 2021). A site's number counts its element's sites in the structure's order.", "The remaining notes are on the crystal's structure and ground state.", "The gap in r²SCAN is typically 20 to 30% too narrow, by our tests."], "caution": "Some of these results are doubtful; see the notes after them.", "structure": {"cell": {"a": 15.949, "b": 11.693, "c": 5.088, "beta": 107.54}, "sites": [["Ba", "2a", 0, 0, 0], ["Ba", "4i", 0.281, 0, 0.2581], ["Ga", "4h", 0, 0.367, 0.5], ["Ga", "8j", 0.1371, 0.289, 0.1662], ["Ga", "8j", 0.1458, 0.1382, 0.6607], ["Ge", "2b", 0, 0.5, 0], ["O", "4i", 0.098, 0, 0.5259], ["O", "4i", 0.4375, 0, 0.625], ["O", "8j", 0.0696, 0.3851, 0.8954], ["O", "8j", 0.0843, 0.2567, 0.4394], ["O", "8j", 0.1408, 0.1473, 0.0165], ["O", "8j", 0.2388, 0.3653, 0.3264]], "relaxed_in": "r²SCAN", "starting_structure": "a guess, made by putting other elements into another crystal's structure, and relaxing or resizing it with learned potentials"}, "values": {"sites": {"Ba1": {"Vzz_1e21_V_per_m2": -16.3, "asymmetry": 0.68, "isotope": "137Ba", "quadrupole_coupling_size_MHz": 93.3, "highest_NQR_line_MHz": 50.0}, "Ba2": {"Vzz_1e21_V_per_m2": 8.62, "asymmetry": 0.91, "isotope": "137Ba", "quadrupole_coupling_size_MHz": 49.2, "highest_NQR_line_MHz": 27.8}, "Ga1": {"Vzz_1e21_V_per_m2": 0.163, "asymmetry": 0.93, "Vzz_axis": "at 63° to its shortest bond (to O)", "isotope": "69Ga", "quadrupole_coupling_size_MHz": 0.673, "highest_NQR_line_MHz": 0.382}, "Ga2": {"Vzz_1e21_V_per_m2": -4.4, "asymmetry": 0.52, "Vzz_axis": "at 19° to its shortest bond (to O)", "isotope": "69Ga", "quadrupole_coupling_size_MHz": 18.2, "highest_NQR_line_MHz": 9.49}, "Ga3": {"Vzz_1e21_V_per_m2": 1.49, "asymmetry": 0.81, "Vzz_axis": "at 75° to its shortest bond (to O)", "isotope": "69Ga", "quadrupole_coupling_size_MHz": 6.15, "highest_NQR_line_MHz": 3.39}, "Ge": {"Vzz_1e21_V_per_m2": -5.07, "asymmetry": 0.12, "isotope": "73Ge", "quadrupole_coupling_size_MHz": 24.0, "highest_NQR_line_MHz": 4.0}, "O1": {"Vzz_1e21_V_per_m2": 8.18, "asymmetry": 0.4, "isotope": "17O", "quadrupole_coupling_size_MHz": 5.06, "highest_NQR_line_MHz": 1.47}, "O2": {"Vzz_1e21_V_per_m2": -5.3, "asymmetry": 0.87, "isotope": "17O", "quadrupole_coupling_size_MHz": 3.28, "highest_NQR_line_MHz": 0.886}, "O3": {"Vzz_1e21_V_per_m2": -8.32, "asymmetry": 0.29, "isotope": "17O", "quadrupole_coupling_size_MHz": 5.15, "highest_NQR_line_MHz": 1.52}, "O4": {"Vzz_1e21_V_per_m2": -8.44, "asymmetry": 0.25, "isotope": "17O", "quadrupole_coupling_size_MHz": 5.23, "highest_NQR_line_MHz": 1.55}, "O5": {"Vzz_1e21_V_per_m2": 6.14, "asymmetry": 0.98, "isotope": "17O", "quadrupole_coupling_size_MHz": 3.8, "highest_NQR_line_MHz": 1.01}, "O6": {"Vzz_1e21_V_per_m2": 8.87, "asymmetry": 0.42, "isotope": "17O", "quadrupole_coupling_size_MHz": 5.49, "highest_NQR_line_MHz": 1.6}}}, "ground_state": {"method": "r²SCAN", "program": "dft", "energy_above_hull_meV_per_atom": 0, "magnetic_order": "none"}, "notes_on_the_results": {"notes": ["By Löwdin's projections, Ga1's p orbital along the axis of Vzz holds 0.43 electrons, and the two across it 0.42 each on average; Ga2's p orbital along the axis of Vzz holds 0.44 electrons, and the two across it 0.42 each on average; Ga3's p orbital along the axis of Vzz holds 0.43 electrons, and the two across it 0.43 each on average. These counts move charge from anions to cations, so they compare only between sites with like neighbours, and to about 0.03 electron. In our tests an imbalance of under 0.2 electron followed the gradient poorly.", "Where the asymmetry is near 1, Vzz's sign and axis say little."]}, "run_times": {"this_property": ["r²SCAN single point with electric field gradients (34 atoms, 96 k-points): 19 s on 16 vCPUs (AMD EPYC).", "r²SCAN single point (34 atoms, 96 k-points): 32 s on 16 vCPUs (AMD EPYC).", "Together these used 14 vCPU-minutes."]}}